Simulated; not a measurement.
{"formula": "VPt2Ag", "space_group": "P4/mmm", "property": "magnetocrystalline anisotropy and orbital moments", "method": {"name": "r²SCAN with spin–orbit coupling, in the projected form, by second variation, summed by tetrahedra", "program": "dft", "known_error": "On 20 ferromagnetic metals in our tests, given their measured structures and orders, it had the measured easy direction for 16 and the anisotropy constant within a factor of two for 10, but another order can reverse its sign. r²SCAN has no unique form for spins that can tilt. On 60 random magnets with small cells, in the DFT code but with smearing, older PAW data and coarser k-meshes, the spin–orbit part in its multicollinear form, which we trust less, differed from the projected form's by a median of 21%, and had the other sign for 6. In the projected form, second variation came within 10% of self-consistent runs for 56 of the 58 of those that had both."}, "notes": ["In the calculated order, spins are opposed in half of the V–V pairs at 2.79 Å and in all at 3.94 Å. The real crystal's pattern can be another.", "With so heavy an element, second variation can be a third off a self-consistent result.", "The anisotropy is for 0 K, and includes the dipolar energy. We haven't tested the orbital moments against measurements.", "The remaining notes are on the crystal's structure and ground state.", "r²SCAN can give a metal moments that are too large, or that the real one lacks, and can choose the wrong order."], "caution": "The crystal's structure or ground state is in some doubt; see the notes after the results.", "values": {"anisotropy_constant_MJ_per_m3": 1.83, "anisotropy_energy_meV_per_magnetic_atom": 0.7, "easy_axis": "a", "direction_is_clear_of_the_k_point_error": true, "orbital_moments_μB": {"spins along a": {"V": 0.047}, "spins along c": {"V": 0.018}}}, "structure": {"cell": {"a": 2.788, "c": 7.855}, "sites": [["V", "1a", 0, 0, 0], ["Pt", "2h", 0.5, 0.5, 0.2257], ["Ag", "1b", 0, 0, 0.5]], "relaxed_in": "r²SCAN", "starting_structure": "a calculated one from the Alexandria database"}, "ground_state": {"method": "r²SCAN", "program": "dft", "energy_above_hull_meV_per_atom": 46, "magnetic_order": "antiferromagnetic"}, "notes_on_the_results": {"notes": ["Spin–orbit coupling is added to the collinear state by second variation. In r²SCAN the spin moments within atomic spheres are V ±1.28 μB.", "The easiest direction is a. Spins along c cost 0.70 meV per magnetic atom more, and along b, the hardest, 0.71. The barrier between the first two is K = 1.83 MJ/m³, to within about 0.06 from the k-points and how they are summed. The order has less symmetry than the crystal, and this is for the domain whose spins are reversed by the shortest step along b and kept by that along a.", "In meV per magnetic atom, the energy along c less that along a is made of +0.65 from spin–orbit coupling in second variation with smearing, +0.04 from removing the smearing and +0.01 from the dipolar fields between the atoms (without a sample's shape). Half the change in each element's spin–orbit energy is V −0.03, Pt +0.65, Ag +0.06. That splits what two elements cause together equally between them, and would add up to the first part if second order were exact.", "Orbital moments are means over a site's atoms, projected on orthogonalised (Löwdin) atomic orbitals, in second variation, and positive where parallel to the atom's spin.", "The dipolar part is summed over the spin density of the run without spin–orbit coupling. It leaves out each atom's field on itself, taking an atom to be all the points that lie nearest to it.", "In its projected form, r²SCAN sees the spin density only along the direction that is being tested, so a tilt of the spins away from that direction has no exchange field.", "The finest k-mesh has 11,232 points. The directions' energies are summed on it by tetrahedra, which have no smearing but converge more slowly with the k-mesh. The density, the spin and orbital moments and the elements' shares have a Gaussian smearing of 0.1 eV. The PAW data and the cutoff, of 627 eV, are the defaults of the DFT code.", "The remaining notes are on the crystal's structure and ground state.", "In its magnetic order, a distortion strains the crystal by up to 0.5%, which is averaged out in the structure that is given."]}, "run_times": {"this_property": ["r²SCAN single point (8 atoms, 416 k-points, spin-polarised): 23 s on 8 vCPUs (Intel Xeon).", "NumPy and SciPy, dipolar sum over the spin density: 3 s on 8 vCPUs (Intel Xeon).", "r²SCAN single point with force-theorem magnetic anisotropy, continued from the converged state, 3 runs (8 atoms, 416 k-points, spin-polarised): from 64 s to 7.5 min (11,232-point k-mesh for the non-self-consistent bands) on 8 vCPUs (Intel Xeon), summing to 12 min.", "Together these used 1.7 vCPU-hours."]}}